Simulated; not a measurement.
{"formula": "LaGa3", "space_group": "C2/m", "property": "optical response and colour of a metal", "method": {"name": "r²SCAN", "program": "dft", "known_error": "In our tests on 21 metals, its reflectance near 633 nm missed the measured one by 4 percentage points in the median, but by 19 to 28 in copper, TiN and AuAl₂, and in an earlier test by 38 in VN."}, "notes": ["The spectrum is that of independent particles, without local fields or spin–orbit coupling. The free electrons' damping isn't calculated, but taken as 0.1 eV. The transitions between bands are smeared by 0.1 eV, and their lifetimes, which would smooth peaks and dips, are left out.", "A reflectance is a flat surface's at normal incidence, and the colour is that of its mirror reflection in daylight. They and ε are means over polarisations. The film is free-standing and has that mean ε, and the sunlight is AM1.5G. The sphere is far smaller than the wavelength, and a value for a range is a mean over photon energy.", "r²SCAN misplaces the f levels of La, so the transitions from or to them are unreliable.", "The lowest plasmon is taken as the first energy at which ε₁ rises through zero with an ε₂ under 2, or under 5 if that zero is sharp. The strongest peak of energy loss can lie far higher. Over 8 eV ε₁ often grazes zero, so the plasmon can be many eV wide, and another zero could have counted. Its energy hasn't been tested against measurement."], "values": {"unscreened_plasma_energy_of_free_electrons_eV": 2.73, "least_unscreened_plasma_energy_over_polarisations_eV": 2.09, "polarisation_of_plasmon_and_onset": "in the direction in which the crystal conducts best", "lowest_plasmon_eV": 13.55, "interband_onset_eV": null, "reflectance_percent": {"450 nm": 57, "550 nm": 56, "633 nm": 56, "650 nm": 56}, "permittivity_at_633_nm": {"ε1": 4.1, "ε2": 27}, "interband_ε2": {"0.5 eV": 57, "0.75 eV": 40, "1 eV": 35, "1.25 eV": 33, "1.5 eV": 32, "2 eV": 27, "3 eV": 19, "5 eV": 9.1}, "colour_CIELAB": {"L*": 80, "a*": 0, "b*": -1, "C*": 1}, "sunlight_absorbed_by_an_opaque_piece_percent": 41, "daylight_through_a_10_nm_film_percent": 17, "width_of_hyperbolic_range_eV": 0.0, "absorption_of_a_small_sphere_in_water_um2_per_um3": {"400 to 700 nm": 11, "700 to 1350 nm": 4.1}, "mean_interband_ε2_from_800_to_2500_nm": 37}, "structure": {"cell": {"a": 11.51, "b": 4.279, "c": 7.29, "beta": 106.34}, "sites": [["La", "4i", 0.1083, 0, 0.2907], ["Ga", "4i", 0.1854, 0, 0.8044], ["Ga", "4i", 0.3941, 0, 0.3977], ["Ga", "4i", 0.3991, 0, 0.042]], "relaxed_in": "r²SCAN", "starting_structure": "a guess, made by putting other elements into another crystal's structure, and relaxing or resizing it with learned potentials"}, "ground_state": {"method": "r²SCAN", "program": "dft", "energy_above_hull_meV_per_atom": 0, "magnetic_order": "none"}, "notes_on_the_results": {"notes": ["The free electrons' plasma energy is 2.73 eV (3.1 along b, 2.9 at 14° from c and 2.1 at 30° from a). The plasmon is given for light polarised in the direction in which the crystal conducts best. That polarisation's ε₁ first rises through zero at 1.13 eV, but with an ε₂ of 37 that is too damped to count as a plasmon. The lowest zero that is sharp, or has little loss, is the plasmon at 13.55 eV.", "For light polarised in the direction in which the crystal conducts best, the ε₂ of the transitions between bands is already over 1 at 0.3 eV, the lowest energy that is looked at, so no onset is given. A clear window, in which it stays under 1 just above the plasmon, is looked for only where the plasmon lies under 5 eV.", "At 633 nm, depending on the polarisation, the reflectance runs from 52 to 61%, a contrast of 9 points.", "The absorption of a small sphere of it in water has no strong, clear peak between 0.5 and 5 eV, but rises to 56 μm² per μm³ by 5 eV. The sphere's plasmon needs ε₁ near −3.5 and a small ε₂.", "From 2.04 eV to 2.92 eV, ε₁ is negative for one polarisation and positive for another, and that is the widest of several such stretches. But to count as hyperbolic it has to be larger in size than ε₂ in both, and no such range is 0.05 eV wide. Within that stretch it comes nearest at 2.37 eV, where ε is −4.6 + 26i at 47° from a and 4.0 + 23i at 31° from c."]}, "run_times": {"this_property": ["r²SCAN single point with independent-particle optics (8 atoms, 400 k-points, 74 empty bands, k·p interpolation between the k-points): 52 min on 4 vCPUs (AMD EPYC)."]}}